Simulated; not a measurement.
{"formula": "Na14Mg2S9", "space_group": "P-3", "property": "spin–orbit splittings at the band edges", "method": {"name": "r²SCAN with spin–orbit coupling", "program": "dft", "known_error": "In our tests on 11 semiconductors with no atom heavier than tellurium, r²SCAN's split-off energies were typically 5% under the measured ones (in Carrier and Wei, arXiv:cond-mat/0403409), while its gaps are usually too narrow, and its spin splittings have had only one test against measurement (Sakano et al., arXiv:1205.3005)."}, "notes": ["The bands, and so the gap, were made self-consistent with spin–orbit coupling, with no atom moved.", "The crystal has an inversion, which with time reversal keeps every level twofold, so no band's spins are split.", "The remaining notes are on the crystal's structure and ground state.", "The gap in r²SCAN is typically 20 to 30% too narrow, by our tests."], "structure": {"cell": {"a": 7.856, "c": 11.057}, "sites": [["Na", "2c", 0, 0, 0.2511], ["Na", "6g", 0.0308, 0.3547, 0.0903], ["Na", "6g", 0.0596, 0.6861, 0.4083], ["Mg", "2d", "1/3", "2/3", 0.7395], ["S", "1a", 0, 0, 0], ["S", "2d", "1/3", "2/3", 0.9637], ["S", "6g", 0.0515, 0.6944, 0.6632]], "relaxed_in": "r²SCAN", "starting_structure": "a calculated one from the Alexandria database"}, "values": {"r²SCAN_gap_without_the_coupling_eV": 3.12, "r²SCAN_gap_with_the_coupling_eV": 3.1, "valence_top_at": "A", "conduction_bottom_at": "Γ", "valence_spin_splitting_meV": 0, "valence_spin_splitting_coefficient_α_eV_Å": 0, "conduction_spin_splitting_meV": 0, "conduction_spin_splitting_coefficient_α_eV_Å": 0}, "ground_state": {"method": "r²SCAN", "program": "dft", "energy_above_hull_meV_per_atom": 0, "magnetic_order": "none"}, "notes_on_the_results": {"notes": ["Without the coupling, neither edge is a threefold level that lies clear of the other bands, so no split-off energy is given."]}, "run_times": {"this_property": ["r²SCAN+SOC single point with band energies (25 atoms, 18 k-points, with a search for the band edges over many further k-points): 16 s on 16 vCPUs (Intel Xeon)."]}}